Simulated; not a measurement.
{"formula": "Cs2Cu2IrO6", "space_group": "R-3m", "property": "optical response and colour of a metal", "method": {"name": "r²SCAN+U (U = 3 eV on Cu)", "program": "dft", "known_error": "In our tests on 21 metals, its reflectance near 633 nm missed the measured one by 4 percentage points in the median, but by 19 to 28 in copper, TiN and AuAl₂, and in an earlier test by 38 in VN."}, "notes": ["The spectrum is that of independent particles, without local fields or spin–orbit coupling. The free electrons' damping isn't calculated, but taken as 0.1 eV. The transitions between bands are smeared by 0.1 eV, and their lifetimes, which would smooth peaks and dips, are left out.", "A reflectance is a flat surface's at normal incidence, and the colour is that of its mirror reflection in daylight. They and ε are means over polarisations. The film is free-standing and has that mean ε, and the sunlight is AM1.5G. The sphere is far smaller than the wavelength, and a value for a range is a mean over photon energy. The dip is the lowest clear local minimum from 390 to 750 nm, and its place is only rough.", "These are the figures of the magnetic order that is given, and can change much with that order. The plasma energy and colour can be far off if the moments are false.", "The lowest plasmon is taken as the first energy at which ε₁ rises through zero with an ε₂ under 2, or under 5 if that zero is sharp. The strongest peak of energy loss can lie far higher.", "The remaining notes are on the crystal's structure and ground state.", "r²SCAN+U can choose the wrong magnetic order, or give one to a crystal that really has none."], "caution": "The crystal's structure or ground state is in some doubt; see the notes after the results.", "values": {"unscreened_plasma_energy_of_free_electrons_eV": 2.02, "least_unscreened_plasma_energy_over_polarisations_eV": 0.51, "polarisation_of_plasmon_and_onset": "across c", "lowest_plasmon_eV": 2.81, "interband_onset_eV": null, "width_of_clear_window_above_plasmon_eV": 0.0, "reflectance_percent": {"450 nm": 20, "550 nm": 33, "633 nm": 32, "650 nm": 34}, "permittivity_at_633_nm": {"ε1": 0.39, "ε2": 3.7}, "dip_in_reflectance": {"wavelength_nm": 590, "reflectance_percent": 30}, "interband_ε2": {"0.5 eV": 29, "0.75 eV": 35, "1 eV": 13, "1.25 eV": 5.5, "1.5 eV": 3.5, "2 eV": 3.6, "3 eV": 1.5, "5 eV": 2.4}, "colour_CIELAB": {"L*": 64, "a*": -12, "b*": 17, "C*": 21}, "sunlight_absorbed_by_an_opaque_piece_percent": 57, "daylight_through_a_10_nm_film_percent": 67, "width_of_hyperbolic_range_eV": 0.9, "absorption_of_a_small_sphere_in_water_um2_per_um3": {"400 to 700 nm": 34, "700 to 1350 nm": 17}, "mean_interband_ε2_from_800_to_2500_nm": 20}, "structure": {"cell": {"a": 5.836, "c": 18.475}, "sites": [["Cs", "6c", 0, 0, 0.2122], ["Cu", "6c", 0, 0, 0.3846], ["Ir", "3a", 0, 0, 0], ["O", "18h", 0.1519, 0.8481, 0.0611]], "relaxed_in": "r²SCAN+U (U = 3 eV on Cu)", "starting_structure": "a calculated one from the Alexandria database"}, "ground_state": {"method": "r²SCAN+U", "program": "dft", "energy_above_hull_meV_per_atom": 110, "magnetic_order": "antiferromagnetic", "kind_of_order_is_decided_in_this_method": false}, "notes_on_the_results": {"notes": ["The free electrons' plasma energy is 2.02 eV (2.4 across c and 0.5 along c). The plasmon is given for light polarised across c, where the crystal conducts best. That polarisation's ε₁ first rises through zero at 0.34 eV, but with an ε₂ of 24 that is too damped to count as a plasmon. The lowest zero that is sharp, or has little loss, is the plasmon at 2.81 eV. By axis, the lowest plasmons are: 2.81 eV (a zero at 0.34 eV is too damped) across c and none under 8 eV (a zero at 0.13 eV is too damped) along c.", "Up to 8 eV, the mean ε₂ of the transitions between bands has local peaks of 64 at 0.6 eV, 4.7 at 2.2 eV and 2.9 at 6.6 eV. For light polarised across c, the ε₂ of the transitions between bands is already over 1 at 0.3 eV, the lowest energy that is looked at, so no onset is given. But it falls under 1 higher up. Counting only energies below 5 eV, it stays there longest from 3.07 eV, and that stretch ends at 4.34 eV. It is over 1 at the plasmon, so no clear window, in which it would stay under 1, opens there.", "At 633 nm, by axis, ε is −1.3 + 3.2i across c and 3.8 + 4.5i along c. Depending on the polarisation, it reflects 37% across c and 22% along c, a contrast of 15 points.", "Between 0.5 and 5 eV, a small sphere of it in water absorbs with its most prominent peak at 2.43 eV, where its cross-section for each volume is 54 μm² per μm³ and ε is −1.7 + 2.9i for the polarisation that absorbs most. The sphere's plasmon needs ε₁ near −3.5 and a small ε₂.", "From 0.79 eV to 1.69 eV the crystal is hyperbolic: ε₁ is negative for one polarisation and positive for another, and in both larger in size than ε₂. The loss matters least at 1.44 eV, where ε is −8.1 + 4.1i across c and 5.6 + 3.7i along c. Its lower end is set by the negative ε₁, and just beyond it ε is −40 + 40i across c. Its upper end is set by the positive ε₁, and just beyond it ε is 5.2 + 5.3i along c.", "The remaining notes are on the crystal's structure and ground state.", "The magnetic order is undecided, since the lowest states are too close to rank with confidence.", "The crystal comes out as a metal with its U, which suits insulators: a U favours moments, and an order of charges or orbitals that would open a gap can be missed.", "Spin–orbit coupling takes the ground state's density of states at the Fermi level from 0.34 to 0.43 per eV per atom."]}, "run_times": {"this_property": ["r²SCAN+U single point with independent-particle optics (11 atoms, 675 k-points, 115 bands, k·p interpolation between the k-points, spin-polarised): 2.1 min on 16 vCPUs (Intel Xeon)."]}}